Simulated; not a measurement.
{"formula": "CaSnS3", "space_group": "R-3", "property": "lattice thermal conductivity", "of": {"temperature_K": 300}, "method": {"name": "the phonons' Boltzmann equation with three-phonon, four-phonon and isotope scattering, and wave-like tunnelling between branches, on forces from r²SCAN", "program": "The DFT code, phono3py 4.13 and FourPhonon 1.3, with our own scripts for the force constants", "known_error": "In our test of r²SCAN near 300 K on 44 crystals that are bonded in three dimensions, it lay typically 13% above single crystals' measured values and 50% above polycrystals', and one in ten was off by a factor of 2."}, "notes": ["The crystal is taken as perfectly ordered, and any mixing of its elements on one kind of site, as in a solid solution, would usually lower the conductivity, and greatly if their masses differ widely.", "The conductivity is a mean over directions, for the perfect lattice as it is at 0 K, whether or not that survives to this temperature.", "The force constants were fitted to the forces in 142 randomly displaced supercells, with Born charges found by perturbation theory with r²SCAN.", "The strongest bonds set the cubic forces' share, which says little of a loosely held atom.", "The carriers' medians are weighted by the heat that each mode carries, and that of the free path needn't be the product of the other two. These medians follow whichever modes still carry the heat, so more scattering can raise them.", "Branches are counted from the lowest at each wavevector.", "The phonons' mesh has 1,089 wavevectors, and a listed mode's share of the heat is that of all its equivalent wavevectors together. The modes nearest Γ also stand for the longer waves that the mesh misses, so their shares, and those of the lowest frequencies, depend on the mesh.", "Tunnelling between branches is in the conductivity, and is left out of the shares of the heat and of the medians.", "Wavevectors q are in the reciprocal axes of the conventional cell.", "The values leave out spin–orbit coupling.", "The remaining notes are on the crystal's structure and ground state.", "The gap in r²SCAN is typically 20 to 30% too narrow, by our tests."], "values": {"conductivity_W_per_m_K": 3.8, "conductivity_by_axis_W_per_m_K": {"a": 3.9, "b": 3.9, "c": 3.4}, "isotopically_pure_conductivity_W_per_m_K": 3.8, "conductivity_in_100_nm_grains_W_per_m_K": 2.4, "conductivity_by_axis_within_one_100_nm_grain_W_per_m_K": {"a": 2.5, "b": 2.5, "c": 2.1}, "frequency_below_which_heat_is_carried_in_100_nm_grains_cm-1": {"50%": 57, "90%": 155}, "percent_of_heat_by_the_lowest_three_branches_in_100_nm_grains": 65, "lattice_thermal_diffusivity_mm2_per_s": 2.4, "isochoric_heat_capacity_MJ_per_m3_K": 1.58, "heat_carriers": {"median_free_path_nm": 49, "median_speed_km_per_s": 2.7, "median_lifetime_ps": 17, "percent_of_heat_capacity_that_carries_half_the_heat": 0.62}, "frequency_below_which_heat_is_carried_cm-1": {"50%": 41, "90%": 130}, "percent_of_heat_by_frequency_cm-1": {"0 to 20": 10, "20 to 40": 35, "40 to 60": 25, "60 to 80": 8, "80 to 100": 4, "100 to 120": 5, "120 to 140": 4, "140 to 160": 3, "160 to 180": 2, "over 180": 4}, "percent_of_heat_by_branch": {"1": 24, "2": 27, "3": 27, "4": 1, "5": 3, "6": 3, "7 to 30": 15}, "modes_that_carry_the_most_heat": [{"branch": 3, "at": "q = (1/11, 0, 0)", "equivalent_wavevectors": 6, "frequency_cm-1": 29, "speed_km_per_s": 5.4, "lifetime_ps": 69, "percent_of_heat": 8.8}, {"branch": 2, "at": "q = (1/11, 0, 0)", "equivalent_wavevectors": 6, "frequency_cm-1": 17, "speed_km_per_s": 3.1, "lifetime_ps": 88, "percent_of_heat": 3.8}, {"branch": 2, "at": "q = (0, 1/11, 1/3)", "equivalent_wavevectors": 6, "frequency_cm-1": 23, "speed_km_per_s": 2.9, "lifetime_ps": 88, "percent_of_heat": 3.3}, {"branch": 3, "at": "q = (0, 0, 1/3)", "equivalent_wavevectors": 2, "frequency_cm-1": 29, "speed_km_per_s": 4.7, "lifetime_ps": 64, "percent_of_heat": 2.8}, {"branch": 3, "at": "q = (1/11, 0, 1/3)", "equivalent_wavevectors": 6, "frequency_cm-1": 40, "speed_km_per_s": 5.0, "lifetime_ps": 23, "percent_of_heat": 2.5}, {"branch": 3, "at": "q = (0, 1/11, 1/3)", "equivalent_wavevectors": 6, "frequency_cm-1": 41, "speed_km_per_s": 5.0, "lifetime_ps": 22, "percent_of_heat": 2.3}, {"branch": 1, "at": "q = (1/11, 0, 0)", "equivalent_wavevectors": 6, "frequency_cm-1": 11, "speed_km_per_s": 2.2, "lifetime_ps": 110, "percent_of_heat": 2.3}, {"branch": 3, "at": "q = (1/11, 1/11, 0)", "equivalent_wavevectors": 6, "frequency_cm-1": 49, "speed_km_per_s": 5.1, "lifetime_ps": 24, "percent_of_heat": 2.2}], "heat_capacity_weighted_anharmonic_linewidth_percent_of_frequency": 2.3, "cubic_forces_at_classical_thermal_displacements_percent_of_harmonic": 18, "four_phonon_percent_of_heat_carrying_phonons_scattering": 4, "tunnelling_percent_of_conductivity": 6}, "structure": {"cell": {"a": 6.68, "c": 18.642}, "sites": [["Ca", "6c", 0, 0, 0.1431], ["Sn", "6c", 0, 0, 0.3421], ["S", "18f", 0.0166, 0.3812, 0.9214]], "relaxed_in": "r²SCAN", "starting_structure": "a calculated one from the Open Quantum Materials Database"}, "ground_state": {"method": "r²SCAN", "program": "dft", "energy_above_hull_meV_per_atom": 66, "magnetic_order": "none"}, "notes_on_the_results": {"notes": ["The conductivity would be 4% higher without four-phonon scattering, and unchanged in the relaxation-time approximation.", "Our own correction for the longest sound waves, which phono3py's mesh samples poorly, gives 13% of the conductivity.", "The grains' walls are taken to scatter every phonon. The conductivity in grains includes 0.23 W/(m K) of tunnelling, which was calculated again with the walls' scattering added to the modes' widths. The values by axis within one grain include tunnelling.", "Tunnelling isn't calculated again for the mean values without four-phonon scattering and with one isotope of each element, but is held at 0.23 W/(m K).", "By the fitted force constants, the lowest optical mode at Γ is 86 cm⁻¹, moving the atoms mostly along c, with 87% of its kinetic energy on Sn and 11% on S; and the lowest mode of the waves that double the cell, at q = (1/2, 0, 1/2), is 52 cm⁻¹, with 46% of its kinetic energy on Sn, 42% on S and 12% on Ca. A mode can be low because its atoms are heavy, so these shares needn't show which atom is held most loosely.", "A separate calculation of its harmonic spectrum, by frozen waves, found no imaginary mode at its own wavevectors."]}, "run_times": {"this_property": ["Drawing of randomly displaced supercells: 2 s on 4 vCPUs (Intel Xeon).", "r²SCAN single point, 114 runs: from 5 s (40 atoms, 9 k-points) to 34 s (50 atoms, 12 k-points) on 16 vCPUs, summing to 28 min.", "r²SCAN single point, 32 runs (30 atoms): from 14 s to 49 s (both of those: 12 k-points) on 4 vCPUs, summing to 19 min.", "r²SCAN DFPT permittivity and Born charges with their ground state (10 atoms, 4×4×4 k-mesh, further k-points of its own for the field's response): 12 s on 16 vCPUs (Intel Xeon).", "phono3py and FourPhonon, phonon Boltzmann transport with three-phonon scattering and randomly sampled four-phonon processes, after a fit of force constants to given forces (10 atoms, 1,089 three-phonon q-points): 4.6 min on 16 vCPUs (AMD EPYC).", "Together these used 10 vCPU-hours."]}}